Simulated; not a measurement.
{"formula": "BaNiF4", "space_group": "Cmc2_1", "property": "barrier to an ion's migration", "of": {"ion": "F", "charge": -1, "mechanism": "interstitial", "path": "the easiest"}, "method": {"name": "HSE06 in a supercell, on paths from nudged elastic bands in the learned potential PET-OMat", "program": "The DFT code, with UPET 0.3.1 and ASE 3.30 for the paths", "known_error": "In our tests on 21 barriers of charged defects in insulators, nearly all of them vacancies, HSE06 missed the measured one by 0.16 eV on average and was too low in 17, where r²SCAN missed by 0.13 eV; none of those tests was on a magnet."}, "notes": ["The barrier is the least energy, above the lowest form of one isolated interstitial, at which the hops that were found join into an endless path. The energy to make the interstitial, its binding to other defects, and zero-point motion are left out.", "The potential's own figures, the hops' lengths and the size corrections come from structures that the learned potential PET-OMat relaxed and DFT didn't. The potential was trained on PBE, and has no notion of charge.", "Each energy has its own size correction, for the strain between the defect and its periodic copies, which the potential finds in a cell of 288 atoms.", "HSE06 samples the supercell's whole zone with one special k-point.", "An element's sites are numbered in the order in which the structure lists them.", "The search follows a limited number of forms and hops, and can miss a lower path.", "Fixed settings of the search for hops, unless a run says otherwise: BFGS relaxes the defect's forms to 0.015 eV/Å or for 150 steps, whichever comes first. Each hop is first relaxed halfway along, in up to 5 of the roomiest ways past the atoms in between. Only hops that may bear on a barrier, and a few more, get a band, by one of those ways. Another way gets one only if its middle lies below that band's top, so a lower way can be missed. A band starts with 5 to 9 images between its ends, and has springs of 1 eV/Å² and the improved tangent. FIRE moves it to 0.3 eV/Å or for 25 steps, and then, with its top image climbing and looser limits for the others, to 0.04 eV/Å or for 80 steps. A band that passes a resting place is split there. A top image that hasn't settled is then moved on its own, by BFGS. A hop is given up if its ends relax to other places, if over 0.12 eV/Å is left on its top image, or if an atom jumps over 2.2 Å between images. In a larger cell BFGS relaxes each form and saddle to 0.01 eV/Å or for 110 steps, with a saddle kept from moving along its unstable mode, or along its band if none is found. It counts as lost there if its fastest atom's distance to one of its 4 nearest neighbours changes by over 0.3 Å. Any band still running 120 minutes into the search is stopped, and so is any relaxation at 180 minutes.", "Fixed settings of the denser bands in PET-OMat: up to 12 hops that still have no saddle, and may decide the easiest path or the barrier that was asked for, get such bands from two starts, and keep the lower. Those have 7 to 35 images between their ends, whatever number the run has set, and springs of 5 eV/Å². FIRE moves them whole for up to 250 steps, and only then do their top images climb, by BFGS. They are given up 220 minutes into the search, and in this potential the search's other two limits on time are 180 minutes longer than usual.", "Fixed settings of DFT's correction of a hop: it takes up to 10 quasi-Newton steps, which start from the potential's force constants and move no atom over 0.2 Å. They end once the next is predicted to change the energy by under 0.02 eV, or 0.06 after the last that is allowed, and that change is added. A saddle whose first forces reach 0.15 eV/Å (rms) is also tested by a step off it, if any step is left. HSE06 takes its own such steps after the semilocal functional's, from that one's geometry and force constants wherever it has settled the cell.", "The remaining notes are on the crystal's structure and ground state.", "In our tests on five chlorides and bromides, the gap in r²SCAN with a U was up to 1.5 eV too narrow. We have tested no fluoride, whose gap may be several eV too narrow.", "r²SCAN+U can choose the wrong magnetic order, or give one to a crystal that really has none."], "caution": "Some of these results are doubtful; see the notes after them.", "structure": {"cell": {"a": 4.171, "b": 14.468, "c": 5.801}, "sites": [["Ba", "4a", 0, 0.1453, 0], ["Ni", "4a", 0, 0.4117, 0.0376], ["F", "4a", 0, 0.0803, 0.542], ["F", "4a", 0, 0.3014, 0.2375], ["F", "4a", 0, 0.3318, 0.7663], ["F", "4a", 0, 0.4739, 0.3517]], "relaxed_in": "r²SCAN+U (U = 2.4 eV on Ni)", "starting_structure": "a measured one from the Crystallography Open Database"}, "values": {"barrier_eV": 0.12, "path_crosses_the_crystal": "along c", "hops_calculated_in_DFT": [{"between": "form A and form A", "atoms_move_by_Å": [1.28, 0.83, 0.8], "saddle_above_the_lowest_form_eV": 0.12}, {"between": "form A and form A", "atoms_move_by_Å": [1.28, 0.92, 0.8], "saddle_above_the_lowest_form_eV": 0.19}], "neighbours_of_the_ion_that_moves_farthest": {"at_the_limiting_saddle": "1 Ni at 1.98 Å and 2 Ba at 2.56 Å", "nearest_other_atom_there": "F at 2.46 Å", "nearest_Ni_there_had_they_not_moved": "1.92 Å", "nearest_Ni_when_it_is_on_its_lattice_site": "2 at 1.98 to 2.03 Å"}, "size_correction_in_the_barrier_eV": -0.04, "by_the_learned_potential_alone": {"barrier_eV": 0.04, "energies_along_the_limiting_hop_without_size_correction_eV": [0.0, 0.01, 0.03, 0.05, 0.08, 0.04, 0.0], "limiting_hop_bows_by_Å": 0.1}}, "ground_state": {"method": "r²SCAN+U", "program": "dft", "energy_above_hull_meV_per_atom": 2, "magnetic_order": "antiferromagnetic"}, "notes_on_the_results": {"notes": ["The supercell has 48 atoms and repeats every 9.5 Å, with the crystal's lattice held. The interstitial is made by adding F⁻, against a uniform background charge, so no polaron goes with it. The lattice is r²SCAN+U's, and HSE06's own could give another barrier. The potential has no notion of charge, so its own energies may be those of another charge.", "As the potential relaxes it, without DFT, the interstitial can rest in several forms. Form A is spread out, with 3 F atoms off their sites in place of 2, whose sites span 3.00 Å. Form B, which is 0.21 eV higher, is a pair of F atoms 2.41 Å apart, in place of one on a site of F1. Form C, which is 0.31 eV higher, is a pair of F atoms 2.47 Å apart, in place of one on a site of F1. Form D, which is 0.29 eV higher, is a pair of F atoms 2.41 Å apart, in place of one on a site of F1.", "For comparison, r²SCAN+U by the DFT code puts the limiting saddle 0.10 eV above the same form of the interstitial, with the same correction for the cell's size, where HSE06 has 0.12.", "The supercell's net moment is 0.0 μB with the interstitial at rest, and 0.0 at the saddle. Each was started from one pattern of spins, and other states of the spins or orbitals, which weren't searched, could shift the barrier.", "On the interstitial as r²SCAN+U had relaxed it, HSE06 found forces of 0.06 eV/Å (rms), and took 1 step, which moved atoms by up to 0.09 Å. On the saddle as r²SCAN+U had relaxed it, HSE06 found forces of 0.07 eV/Å (rms), and took 1 step, which moved atoms by up to 0.06 Å.", "Of 40 candidate hops, the potential has a finished band for 29. The search dropped 1 of the 40 beforehand, for lying over about 5 eV halfway or for sliding to another resting place. With no correction for the cell's size, it has the limiting hop's top at 0.08 eV. The lowest hops that this calculation left to the potential are one from form A to form A, of 1.00 Å along a, with its top at 0.04 eV; one from form A to form B, in which 4 atoms move together, by 1.78, 1.41, 1.34 and 0.80 Å, at 0.27 eV; one from form A to form D, in which 4 atoms move together, by 1.65, 1.28, 0.83 and 0.80 Å, at 0.28 eV. Those with no finished band include one from form D to form C, in which 4 atoms move, by 1.90, 1.81, 1.02 and 0.83 Å, whose roughly relaxed middle lies at 0.32 eV.", "HSE06's barrier was sought only for the easiest path. In the semilocal functional, the easiest path takes 0.10 eV, and joining hops into one network in all three directions takes 0.63 eV without a size correction, by a calculation that rests partly on structures which only the potential relaxed.", "To the potential this lattice is squeezed, with a mean pressure of 3.1 GPa, which can shift its own values. PET-OMat learned the oxides and fluorides of Ni with a Hubbard U. PET-OMat takes no spins as input, and learned mostly from parallel ones.", "In the supercell the potential has 0.08 eV for the saddle that limits its own easiest path, and on the same structures, with no atom moved, a second potential, MACE-MPA-0, has 0.02 eV."]}, "run_times": {"this_property": ["PBEsol+U single point (24 atoms, 8 k-points, spin-polarised): 11 s on 4 vCPUs (AMD EPYC).", "HSE06 single point, 8 runs (spin-polarised): from 24 s (24 atoms, 8 k-points) to 50 s (49 atoms, 1 k-point, charged cell) on 16 vCPUs (AMD EPYC), summing to 5.7 min.", "r²SCAN+U single point, 11 runs (spin-polarised): from 15 s (24 atoms, 8 k-points) to 36 s (49 atoms, 1 k-point, charged cell) on 4 vCPUs (AMD EPYC), summing to 5.4 min.", "The learned potential PET-OMat, relaxations and nudged elastic bands for an interstitial's hops, then single points of the smaller cell in MACE-MPA-0 (49 atoms, at least 29 paths, minima and saddles relaxed again with 289 atoms): 21 min on 16 vCPUs (Intel Xeon).", "The learned potential PET-OMat, finite-difference Hessian to precondition DFT's steps, 3 runs (49 atoms): 32 to 33 s each on 4 vCPUs (AMD EPYC), summing to 98 s.", "Together these used 7.7 vCPU-hours."]}}